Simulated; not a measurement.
{"formula": "Ni4CuZn3", "space_group": "R-3m", "property": "relaxed structure and formation energy", "method": {"name": "r²SCAN", "program": "dft", "known_error": "On alloys and other crystals with few anions or none in our tests, it missed measured formation enthalpies by 0.05 eV per atom and volumes by 1.5% on average. Its competing phases and elements may have used any of our builds. Put on one zero, their energies agreed within 0.13 meV per atom in nine of ten, but about one magnetic run in fifty ended in another state."}, "notes": ["A learned potential took the relaxation's first steps, and DFT finished it. No distortion of lower symmetry was looked for, except any that an order of spins or orbitals brings, so the crystal may be unstable against one.", "The hull is built from a list of measured and predicted phases of these elements, in the same method. Most of those were relaxed by a learned potential and then loosely by DFT, which in a few left the potential's cell as it was.", "In our tests the cohesive energies of 22 transition metals missed by 0.4 eV per atom on average, and a compound carries its elements' errors in proportion.", "The states at the Fermi level are averaged over about 0.1 eV.", "A label such as Ni1 counts that element's sites, in the structure's order.", "The formation energy is relative to ferromagnetic fcc Ni, fcc Cu and hcp Zn.", "Our list of phases has no other structure of this formula, so none was compared."], "caution": "Some of these results are doubtful; see the notes after them.", "values": {"formation_energy_eV_per_atom": -0.176, "energy_above_hull_meV_per_atom": 15, "cohesive_energy_eV_per_atom": 3.54, "band_gap_eV": 0.0, "states_at_fermi_level_per_eV_per_atom": 0.5, "unenhanced_sommerfeld_coefficient_mJ_per_K2_per_mol_of_atoms": 1.18, "density_g_per_cm3": 9.03, "volume_Å3_per_atom": 11.37, "magnetic_order": "none", "dimensions_of_bonding": 3, "is_polar": false, "nearest_neighbours_Å": {"Ni–Zn": 2.43, "Ni–Cu": 2.46}, "neighbours": {"Ni1": "7 Zn (3 at 2.45, 3 at 2.47 and 1 at 2.48 Å), 1 Cu at 2.46 Å and 6 Ni at 2.83 Å", "Ni2": "5 Zn (1 at 2.43, 3 at 2.44 and 1 at 2.45 Å), 3 Cu at 2.46 Å and 6 Ni (3 at 2.83 and 3 at 2.84 Å)", "Cu": "8 Ni at 2.46 Å and 6 Zn at 2.81 Å", "Zn1": "8 Ni at 2.45 Å and 6 Zn at 2.85 Å", "Zn2": "8 Ni at 2.43 to 2.48 Å, 3 Cu at 2.81 Å and 3 Zn at 2.85 Å"}, "lowest_mixture_of_other_formulas": [{"formula": "NiZn", "space_group": "P4/mmm", "share_of_atoms": 0.75, "formation_energy_eV_per_atom": -0.254, "structure_is_from": "the Materials Project"}, {"formula": "Cu", "share_of_atoms": 0.125}, {"formula": "Ni", "share_of_atoms": 0.125}], "energy_above_that_mixture_meV_per_atom": 15}, "structure": {"cell": {"a": 4.006, "c": 19.636}, "sites": [["Ni", "6c", 0, 0, 0.1253], ["Ni", "6c", 0, 0, 0.3754], ["Cu", "3a", 0, 0, 0], ["Zn", "3b", 0, 0, 0.5], ["Zn", "6c", 0, 0, 0.2518]], "relaxed_in": "r²SCAN", "before_relaxation": {"source": "a calculated one from the Alexandria database", "space_group": "R-3m", "cell": {"a": 4.064, "c": 19.947}, "sites": [["Ni", "6c", 0, 0, 0.1252], ["Ni", "6c", 0, 0, 0.3752], ["Cu", "3a", 0, 0, 0], ["Zn", "3b", 0, 0, 0.5], ["Zn", "6c", 0, 0, 0.2517]]}}, "notes_on_the_results": {"notes": ["In a separate calculation of its elastic constants at 0 K, a strain lowered the structure's energy, so it came out mechanically unstable. These values are for it undistorted.", "The relaxed crystal is itself among the listed phases, one from Alexandria.", "No lower state came from starting with parallel spins."]}, "run_times": {"relaxation_and_ground_state": ["The learned potential PET-OMat, first guess at the structure, which DFT may not use (8 atoms): 9 s on 4 vCPUs (AMD EPYC).", "r²SCAN single point, 5 runs (8 atoms): from 5 s (108 k-points, spin-polarised) to 21 s (864 k-points) on 4 vCPUs, summing to 74 s.", "r²SCAN relaxation (8 atoms, 500 k-points, 6 steps): 10 s on 16 vCPUs (Intel Xeon).", "r²SCAN single point with band energies (8 atoms, 500 k-points, bands at 213 k-points): 29 s on 4 vCPUs (Intel Xeon).", "Together these used 10 vCPU-minutes."]}}